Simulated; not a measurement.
{"formula": "ScCo2GaC", "space_group": "Cmcm", "property": "magnetic ground state among collinear orders", "method": {"name": "r²SCAN", "program": "dft", "known_error": "On metals of V to Ni other than oxides and halides in our tests, it told rightly whether a magnet has a net moment or is an antiferromagnet in 82 of 96, made strong magnets' net moments 14% too large on average, and gave moments to 13 of 22 that have no magnetic order. Its competing phases and elements may have used any of our builds. Put on one zero, their energies agreed within 0.13 meV per atom in nine of ten, but about one magnetic run in fifty ended in another state."}, "notes": ["The moments are spins alone, and a site's is that within a sphere whose radius is about 0.4 of its atom's shortest bond.", "r²SCAN puts the magnetic metals Cr, Fe and Co too low in energy beside many of their compounds, so one that has been made can seem unstable, most of all where that element is among its competing phases.", "Plain r²SCAN's moments in the antiferromagnetic metals that we tested were about right where the measured ones are large, but 1 to 2 μB too high where those are about 2 μB or less. Plain r²SCAN also gives moments, small or large, to many metals that have no magnetic order."], "caution": "Some of these results are doubtful; see the notes after them.", "values": {"magnetic_order": "antiferromagnetic", "kind_of_order_is_decided_in_this_method": false, "net_moment_μB_per_formula_unit": 0.0, "site_moments_μB": {"Co": [0.37, -0.37]}, "list_of_orders": [{"order": "the ground state's order (spins opposed in all of the Co–Co pairs at 3.41 Å)", "energy_meV_per_magnetic_atom": -1.0}, {"order": "no moments", "energy_meV_per_magnetic_atom": 0}]}, "structure": {"cell": {"a": 3.578, "b": 10.407, "c": 6.771}, "sites": [["Sc", "4c", 0, 0.4579, 0.25], ["Co", "8f", 0, 0.1599, 0.0585], ["Ga", "4c", 0, 0.7366, 0.25], ["C", "4a", 0, 0, 0]], "relaxed_in": "r²SCAN", "starting_structure": "a calculated one, made by putting other elements into a structure from the Materials Project or the Crystallography Open Database and relaxing it with the learned potential PET-OMat"}, "ground_state": {"method": "r²SCAN", "program": "dft", "energy_above_hull_meV_per_atom": 73}, "notes_on_the_results": {"notes": ["By their coarse meshes of k-points, the list's energies can be several meV off.", "The magnetic order is undecided, since the lowest states are too close to rank with confidence. The values are for one of them. Spins are parallel out to 2.71 Å, and opposed in all of the Co–Co pairs at 3.42 Å and in none at 3.58 Å. The spins form (010) layers 1.9 to 3.3 Å apart, two up and two down. DFT often gives a metal weak moments that the real one lacks, so this one's may not be real.", "This is the lowest state found from 15 collinear starts. The list's distances and energies, per Co, are from rougher runs with fewer k-points, on the structure relaxed from parallel spins. With the two compared states relaxed and with the full k-points, this state lies 1.0 meV per Co below the state without moments."]}}